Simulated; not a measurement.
{"formula": "AlTiW2O8", "space_group": "P-1", "property": "magnetic ground state among collinear orders", "method": {"name": "r²SCAN+U (U = 1.4 eV on Ti and 3 eV on W)", "program": "dft", "known_error": "On oxides and halides with a U in our tests, it told rightly whether a magnet has a net moment or is an antiferromagnet in 158 of 184, missed measured ordered moments by 0.3 μB on average, and gave an order to 10 of 11 that really have none. Its competing phases and elements may have used any of our builds. Put on one zero, their energies agreed within 0.13 meV per atom in nine of ten, but about one magnetic run in fifty ended in another state."}, "notes": ["The moments are spins alone, and a site's is that within a sphere whose radius is about 0.4 of its atom's shortest bond. That holds only a third to three quarters of a 4d or 5d ion's spin.", "A label such as W2 counts that element's sites, in the structure's order.", "The values with spin–orbit coupling rest on a further run, with no atom moved and the spins started along c. All the others leave it out.", "The gap in r²SCAN+U may be too narrow, but a U on Mo or W can also open a gap in a crystal that is really a metal.", "The magnetic orders were compared without spin–orbit coupling, which is strong on W, and can change which is lowest.", "With a U, an order of the d orbitals can distort a crystal far more than it really does."], "caution": "Some of these results are doubtful; see the notes after them.", "structure": {"cell": {"a": 5.014, "b": 5.496, "c": 9.139, "alpha": 89.46, "beta": 89.07, "gamma": 89.05}, "sites": [["Al", "2i", 0.2453, 0.3441, 0.2504], ["Ti", "2i", 0.2491, 0.3521, 0.74], ["W", "2i", 0.2539, 0.8346, 0.001], ["W", "2i", 0.2566, 0.8469, 0.4975], ["O", "2i", 0.0774, 0.6299, 0.6449], ["O", "2i", 0.0858, 0.6076, 0.1357], ["O", "2i", 0.0949, 0.1178, 0.1112], ["O", "2i", 0.0982, 0.1288, 0.6212], ["O", "2i", 0.399, 0.1216, 0.3777], ["O", "2i", 0.4153, 0.6022, 0.3598], ["O", "2i", 0.4176, 0.1331, 0.8838], ["O", "2i", 0.4275, 0.643, 0.8646]], "relaxed_in": "r²SCAN+U (U = 1.4 eV on Ti and 3 eV on W)", "starting_structure": "a calculated one from the Materials Project"}, "values": {"magnetic_order": "antiferromagnetic", "kind_of_order_is_decided_in_this_method": true, "net_moment_μB_per_formula_unit": 0.0, "site_moments_μB": {"W2": [0.87, -0.87], "W1": [0.39, -0.39], "O3": [0.03, -0.03]}, "with_spin_orbit": {"sizes_of_spin_moments_μB": {"W": {"from": 0.38, "to": 0.85}}}, "without_it_on_the_same_k_points": {"sizes_of_spin_moments_μB": {"W": {"from": 0.39, "to": 0.87}}}, "list_of_orders": [{"order": "spins opposed in none of the W–W pairs at 3.00 Å, all at 3.08 Å and all at 4.50 Å", "energy_meV_per_magnetic_atom": -17.7}, {"order": "spins opposed in none of the W–W pairs at 3.00 Å, all at 3.08 Å and half at 4.50 Å", "energy_meV_per_magnetic_atom": -12.9}, {"order": "the ground state's order (spins opposed in all of the W–W pairs at 3.00 Å, all at 3.08 Å and all at 4.50 Å)", "energy_meV_per_magnetic_atom": -11.8}, {"order": "spins opposed in half of the W–W pairs at 3.00 Å, half at 3.08 Å and half at 4.50 Å", "energy_meV_per_magnetic_atom": -8.1}, {"order": "parallel spins", "energy_meV_per_magnetic_atom": 0}]}, "ground_state": {"method": "r²SCAN+U", "program": "dft", "energy_above_hull_meV_per_atom": 45}, "notes_on_the_results": {"notes": ["By their coarse meshes of k-points, the list's energies can be several meV off.", "The crystal's relaxation began in space group P2/c with 24 atoms in the primitive cell, and didn't keep that symmetry.", "Spins are opposed in all of the W2–W2 pairs at 2.99 Å and in all at 3.05 Å. The spins form alternating (100) layers, 2.6 Å apart.", "This is the lowest state found from 27 collinear starts. The list's distances and energies, per magnetic atom, are from rougher runs with fewer k-points, on the structure relaxed from parallel spins. With the two compared states relaxed and with the full k-points, this state lies 309 meV per magnetic atom below parallel spins. The order that is lowest in the list has no final run to set against this one, so the pattern of the opposed spins is in doubt. The list leaves out further states, from −4.9 up. In the list, the state at 0 is a metal. The atoms that count as magnetic here are half of the W.", "This order ends lower than in the list, after a relaxation that strains the crystal by up to 1.1% and shifts atoms by up to 0.10 Å.", "Parallel spins stay a metal, where this order has a gap. They may have missed a filling of the orbitals that would give them one too, so the difference between the two may not be a coupling of the spins.", "The electrons with a U may settle in several states, and this is the lowest that a search found in this cell. The orbitals with a U have less symmetry than the starting structure, and the atoms were free to follow.", "A U works against bonds between atoms of Mo or W, and favours moments in their place. In our tests the U stretched the Mo–Mo pairs of four halides 0.6 to 0.7 Å beyond their measured lengths, which r²SCAN alone missed by 0.2 to 0.3. It stretched two other crystals' by 0.2, and left several as they were. In this crystal, atoms of Mo or W have moments, and their polyhedra share edges or faces. Not all such neighbours really bond. But if these do, their moments, their couplings and the gap may be false, and a form with shorter bonds may be more stable. An oxide may also seem much more stable than it is: of 36 with such moments, the U lowered the energy above the hull in 28, and by over 100 meV per atom in 11."]}}